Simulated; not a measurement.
{"formula": "Rb6Cl5F", "space_group": "C2/m", "property": "spin–orbit splittings at the band edges", "method": {"name": "r²SCAN with spin–orbit coupling", "program": "dft", "known_error": "In our tests on 11 semiconductors with no atom heavier than tellurium, r²SCAN's split-off energies were typically 5% under the measured ones (in Carrier and Wei, arXiv:cond-mat/0403409), while its gaps are usually too narrow, and its spin splittings have had only one test against measurement (Sakano et al., arXiv:1205.3005)."}, "notes": ["The bands, and so the gap, were made self-consistent with spin–orbit coupling, with no atom moved.", "The crystal has an inversion, which with time reversal keeps every level twofold, so no band's spins are split.", "The remaining notes are on the crystal's structure and ground state.", "The gap of a halide in r²SCAN+rVV10 is typically 25 to 35% too narrow, by our tests."], "caution": "Some of these results are doubtful; see the notes after them.", "values": {"r²SCAN_gap_without_the_coupling_eV": 5.59, "r²SCAN_gap_with_the_coupling_eV": 5.56, "valence_top_at": "Γ", "conduction_bottom_at": "Γ", "valence_spin_splitting_meV": 0, "valence_spin_splitting_coefficient_α_eV_Å": 0, "conduction_spin_splitting_meV": 0, "conduction_spin_splitting_coefficient_α_eV_Å": 0}, "structure": {"cell": {"a": 7.84, "b": 13.568, "c": 7.819, "beta": 109.66}, "sites": [["Rb", "4i", 0.2733, 0, 0.7353], ["Rb", "8j", 0.2323, 0.3457, 0.7351], ["Cl", "2a", 0, 0, 0], ["Cl", "4g", 0, 0.3263, 0], ["Cl", "4h", 0, 0.1654, 0.5], ["F", "2d", 0, 0.5, 0.5]], "relaxed_in": "r²SCAN+rVV10", "starting_structure": "a calculated one from the Alexandria database"}, "ground_state": {"method": "r²SCAN+rVV10", "program": "dft", "energy_above_hull_meV_per_atom": 30, "magnetic_order": "none"}, "notes_on_the_results": {"notes": ["Without the coupling, the valence edge at Γ has three levels within 33 meV. With it, the second pair of levels there lies 20 meV lower than the first, and the third 130 meV lower. The closest fit to one threefold level has a split-off energy of 117 meV. That doesn't count as a value, since without the coupling another level lies only 236 meV beyond them, and may be among those pairs.", "Without the coupling, the conduction edge isn't a threefold level that lies clear of the other bands, so it gets no split-off energy."]}, "run_times": {"this_property": ["r²SCAN single point (12 atoms, 3×3×3 k-mesh): 7 s on 4 vCPUs (Intel Xeon).", "r²SCAN single point (12 atoms, 5×5×5 k-mesh): 7 s on 16 vCPUs (Intel Xeon).", "r²SCAN single point with band energies (12 atoms, 3×3×3 k-mesh, bands at 80 k-points): 10 s on 16 vCPUs (Intel Xeon).", "r²SCAN single point with band energies (12 atoms, 3×3×3 k-mesh, bands at 5 k-points): 14 s on 4 vCPUs (Intel Xeon).", "r²SCAN+SOC single point with band energies (12 atoms, 3×3×3 k-mesh, with a search for the band edges over many further k-points): 10 s on 16 vCPUs (Intel Xeon).", "Together these used 8.6 vCPU-minutes."]}}